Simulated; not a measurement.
{"formula": "InS", "space_group": "Pnnm", "property": "pair of antisites", "of": {"defect": "In and S on each other's sites", "ends_as": "another defect, in which an exchanged atom lies far from the site that it was given", "charge": 0}, "method": {"name": "r²SCAN supercell, relaxed in a fixed cell", "program": "dft", "known_error": "It wasn't checked against measurement; in seven tests a larger cell changed it by up to 0.34 eV, and may change it by more where the two atoms aren't neighbours or leave their sites."}, "notes": ["Two nearby atoms of unlike elements, from among In and S, were exchanged in a supercell of 64 atoms that repeats every 12.3 Å, and all atoms were relaxed in the fixed cell.", "Only the neutral defect was calculated, though in a crystal with a gap a charged one may cost less.", "The remaining notes are on the crystal's structure and ground state.", "The gap in r²SCAN is typically 20 to 30% too narrow, by our tests."], "caution": "Some of these results are doubtful; see the notes after them.", "structure": {"cell": {"a": 4.706, "b": 10.657, "c": 3.964}, "sites": [["In", "4g", 0.124, 0.1194, 0], ["S", "4g", 0.0419, 0.6552, 0]], "relaxed_in": "r²SCAN", "starting_structure": "a measured one from the Crystallography Open Database"}, "values": {"energy_to_exchange_two_nearby_atoms_eV": 3.16}, "ground_state": {"method": "r²SCAN", "program": "dft", "energy_above_hull_meV_per_atom": 0, "magnetic_order": "none"}, "notes_on_the_results": {"notes": ["The cheapest pair that stays exchanged is In–S (3.73 Å), whose exchange takes 3.16 eV.", "The exchanged In ends 1.6 Å from the site that it was given, so the energy is that of what the swap turns into, and not of a plain pair of antisites. The distances that shorten by 0.4 Å or more, to under 3.6 Å, are 1 In–S from 2.80 to 2.35 Å, 1 In–S from 3.73 to 2.41 Å, 2 In–S from 3.70 to 2.59 Å, 1 In–S from 3.73 to 2.88 Å, 1 In–In from 4.05 to 3.43 Å, 1 In–S from 3.96 to 3.05 Å and 5 more, which may include new bonds. Besides, 1 S and 3 In move by 0.8 to 1.6 Å.", "The crystal's gap in r²SCAN is 1.79 eV, and the swap leaves no level deep in it, and no free electrons or holes. Its filled levels lie up to about 0.1 eV above the valence band.", "A learned potential (PET-OMat) gave DFT its first guesses, and found no other low minimum by pushing the atoms around this pair, leaving aside any in which it goes back. Also relaxed: In–S (4.05 Å), 0.71 eV higher. In–S (2.53 Å) doesn't count, since on relaxing one of the two atoms goes back to its own site. In–S (2.56 Å) doesn't count, since in that potential one of the two atoms goes back to its own site. The relaxation kept any symmetry that the pair has, which may be all that stops its atoms from going back.", "The remaining notes are on the crystal's structure and ground state.", "Its volume ends 7% larger than in the measured structure from which it began, which is beyond the usual error."]}, "run_times": {"this_property": ["The learned potential PET-OMat, relaxations of a supercell with an antisite pair, 2 runs (64 atoms, 2 defect positions): 47 to 68 s each on 16 vCPUs.", "r²SCAN relaxation in a fixed cell, 5 runs (64 atoms, 4 k-points): from 1.7 min (6 steps) to 4.4 min (8 steps) on 16 vCPUs, summing to 15 min.", "r²SCAN single point, 9 runs (64 atoms): from 44 s (16 k-points) to 4.2 min (4 k-points, spin-polarised) on 16 vCPUs, summing to 16 min.", "r²SCAN single point, 2 runs (8 atoms): 2 s (32 k-points) and 4 s (128 k-points) on 4 vCPUs (AMD EPYC).", "Together these used 8.7 vCPU-hours.", "Its runs, timed or not, include those on the perfect crystal."]}}